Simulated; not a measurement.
{"material": "amorphous SiO₂/largely crystalline HfO₂ with an oxide layer of Dy, at 10.9×10¹⁴ cations/cm²", "family": "thinner and thicker dipole layers between amorphous silica and largely crystalline hafnia", "design": {"dopant": "Dy", "codopant": null, "share": 50, "cations": 12}, "added_cations_1e14_per_cm2": {"Dy": 10.88}, "method": "Learned potentials made this structure. NEP89 quenched the two films, and PET-MAD relaxed them, and then, with every mass set to 25 u, melted the middle of the stack at 5000 K, held it at 3200 K for 4.5 ps, cooled it to 1400 K in 9 ps and then to 100 K, and relaxed it. r²SCAN in our DFT code at 500 eV (PAW, Γ point, dipole correction) then relaxed it for up to 12 steps, towards 0.12 eV/Å. Atoms tagged 0 stayed where the potentials put them, and those tagged 2 moved as one body. The undoped stacks' and crystalline oxides' values were calculated beforehand in our DFT code, with the same PAW files. A threshold shift is the vacuum step of a blank, which is the same stack with a layer of HfO₂, less this stack's. The learned potential is poor for open 4f shells, so it melted Y in place of Dy, and only the DFT relaxation tells the two apart. There Dy is trivalent, with its 4f electrons held in the core, so their levels are left out of the gap. The blank's layer has as many cations as this one. What HSE06 adds to the blank is taken from a blank with eight. No cell was tested for whether bonds still join the silica to the hafnia.", "check_against_measurements": "At this dose the method failed its check. With La, Al and Y, mean shifts from the blank were 0.37 V off, where predicting no shift gives 0.29, though the three came out in the measured order. From the stack with no layer, which wasn't the check's zero, they were 0.20 V off. The measured values were interpolated or scaled from other doses, and the other elements and quantities are unchecked at this one. Measured with Dy alone, in other stacks: about −0.25 V from a 1 nm cap, of which an unknown share reached the interface (Van Elshocht et al., Journal of Vacuum Science and Technology B 27, 209, 2009).", "limits": "There is no silicon channel, gate metal or fixed charge, and the layer was put at the interface by hand. The potentials have no explicit long-range electrostatics. PET-MAD's energies favour large dipoles more than r²SCAN's do, so it probably exaggerates differences between layers. The slab's free faces can set its gap. The melt's height is fixed by an assumed volume for each oxide, which the added thickness mostly repeats.", "note": "This is one small glass. Its step scatters from glass to glass by 0.6 to 1.2 V, depending on the layer, so only the mean of many is a prediction. A state's shares are as our DFT code divides it among the atoms, and another division would give other shares.", "caution": "Some of these results are doubtful; see the notes after them.", "zero_of_the_shifts": "The blank only adds HfO₂ to HfO₂, which should shift nothing, yet its vacuum step lies 0.41 ± 0.05 V from that of the stack with no layer, for an unknown cause. So the zero of these shifts is unsure by about that much, and those from the blank were mostly more negative than the measured ones.", "threshold_shift_of_all_cells_V": {"mean": -0.648, "standard_error": 0.07, "cells": 127, "mean_from_the_stack_with_no_layer": -0.243}, "r2SCAN": {"vacuum_step_hafnia_less_silica_eV": -2.343, "slab_gap_eV": 3.515, "highest_filled_state_shares": {"O": 0.95, "Si": 0.04, "Hf": 0.0, "Dy": 0.01}, "lowest_empty_state_shares": {"O": 0.39, "Si": 0.0, "Hf": 0.6, "Dy": 0.0}, "threshold_shift_V": -0.204, "largest_force_left_eV_per_angstrom": 0.657, "dopants": {"Dy": {"effective_coordination_number": 5.28, "oxygen_bond_angstrom": 2.266, "share_of_its_oxygens_on_Si": 0.48, "share_of_its_oxygens_on_Hf": 0.57}}, "Si_O_Si_bridges": 40, "oxygens_on_one_Si": 17, "O_O_bonds": 0}, "structure_from_the_learned_potentials": {"cell_angstrom": [10.5, 10.5, 31.0], "elements": "O O Si O O O O Si Si O O Si O O O Si O O Si Si Si O O Si O O O Si O O Si Si O O O O O Si Si O O O Si Si O O Si O O Si O O O O O O O O O Si O Si Si O O O O Si Si O O Si Hf O O O Hf Hf O O O Hf O Hf O Hf Hf O O Hf Hf O O O O Hf O O O O Hf Hf O Hf Hf O O O O O O O O O Hf Hf Hf Hf O O O O O Hf O O Hf O O O O Hf O O O Hf Hf O O O Hf O O O O O O Dy O Dy O Dy O Dy O Dy Dy O Dy O Dy O Dy O O O Dy Dy O O Dy O O O", "tags": "100010111010110001101101111100110011101101010001000101011110010100001000112212121111212222222122211212122112112211121222122111111112122211221221111111111111111111111111111111", "positions_angstrom": [[10.363, 0.91, 11.461], [0.514, 7.755, 8.298], [7.578, 5.099, 6.337], [5.448, 2.96, 7.691], [9.955, 2.396, 13.632], [6.96, 9.418, 6.12], [10.128, 4.674, 12.104], [0.459, 1.346, 12.926], [3.088, 1.772, 15.51], [1.35, 4.02, 5.752], [9.428, 2.426, 16.641], [0.034, 3.964, 6.737], [7.808, 1.177, 10.98], [8.956, 8.912, 13.326], [3.249, 5.728, 5.983], [6.077, 6.374, 8.59], [7.47, 6.648, 5.763], [9.652, 5.874, 9.813], [9.324, 1.513, 10.372], [3.808, 7.034, 6.747], [6.722, 1.204, 12.189], [5.773, 5.537, 12.761], [5.039, 7.69, 5.918], [7.402, 9.372, 16.227], [0.127, 7.472, 11.944], [4.154, 8.04, 14.955], [4.015, 3.416, 10.3], [6.861, 5.875, 11.607], [6.71, 7.757, 8.024], [0.316, 5.029, 7.928], [3.924, 1.713, 10.651], [3.168, 9.441, 10.282], [4.504, 6.445, 8.121], [2.979, 3.756, 7.824], [5.296, 1.834, 11.562], [3.19, 0.365, 11.208], [9.503, 3.098, 10.085], [4.164, 3.02, 8.648], [9.294, 4.579, 10.77], [0.067, 8.122, 15.312], [4.05, 3.232, 5.5], [1.717, 6.229, 10.059], [5.555, 2.891, 6.084], [9.107, 8.037, 11.929], [9.461, 0.794, 8.931], [3.743, 1.508, 9.056], [9.966, 0.881, 7.401], [4.68, 9.021, 10.08], [0.534, 10.145, 7.089], [2.902, 4.169, 6.232], [2.411, 9.718, 8.828], [7.674, 4.561, 11.117], [6.595, 4.036, 5.572], [2.209, 5.965, 12.674], [0.008, 2.388, 7.124], [7.922, 6.925, 12.213], [8.861, 10.064, 15.73], [2.439, 8.394, 11.308], [6.194, 6.455, 10.199], [0.559, 6.25, 8.939], [9.084, 4.483, 6.171], [9.886, 9.396, 14.531], [1.488, 8.949, 7.742], [6.954, 2.279, 13.386], [8.576, 0.774, 6.591], [6.12, 1.372, 5.909], [6.996, 5.216, 7.872], [7.029, 0.372, 6.846], [1.642, 6.968, 11.559], [2.605, 8.134, 6.856], [6.599, 0.377, 8.47], [6.583, 7.89, 6.399], [9.135, 6.394, 15.803], [0.917, 2.181, 18.462], [6.657, 5.652, 25.492], [1.738, 0.404, 23.686], [4.445, 4.023, 21.256], [2.849, 9.151, 23.968], [8.334, 5.576, 21.873], [9.515, 3.902, 23.488], [5.868, 5.565, 17.362], [5.216, 3.636, 17.277], [9.033, 5.714, 17.574], [1.898, 2.02, 20.18], [4.215, 2.154, 25.456], [2.185, 9.185, 19.473], [0.263, 0.4, 25.073], [4.268, 0.404, 23.492], [9.464, 2.153, 25.447], [2.852, 2.153, 23.977], [8.099, 5.651, 23.964], [9.462, 5.656, 25.443], [6.658, 9.147, 25.493], [3.139, 2.03, 21.874], [1.406, 2.152, 25.5], [5.514, 0.398, 25.077], [4.266, 3.901, 23.493], [5.589, 5.75, 20.991], [0.832, 0.078, 20.411], [6.984, 3.899, 23.685], [4.483, 7.373, 21.414], [5.512, 7.399, 25.07], [3.59, 9.09, 17.898], [5.513, 3.9, 25.078], [8.101, 2.151, 23.97], [0.239, 5.246, 20.721], [5.504, 3.756, 19.384], [1.735, 3.902, 23.687], [8.59, 0.629, 19.645], [8.609, 9.336, 21.656], [9.513, 7.4, 23.481], [6.985, 0.4, 23.683], [5.07, 4.174, 15.291], [3.207, 9.232, 21.752], [6.909, 2.266, 19.824], [0.26, 3.901, 25.076], [7.344, 9.379, 19.964], [2.849, 5.653, 23.97], [1.405, 5.654, 25.494], [9.517, 0.405, 23.485], [7.991, 7.542, 19.73], [4.263, 7.399, 23.486], [6.658, 2.148, 25.496], [4.513, 0.399, 21.364], [0.939, 7.703, 20.134], [0.318, 2.401, 21.389], [9.705, 0.636, 21.409], [6.544, 2.236, 17.669], [8.284, 3.756, 19.696], [2.848, 3.871, 19.972], [5.908, 0.419, 19.699], [0.26, 7.401, 25.068], [5.776, 8.976, 21.209], [1.732, 7.402, 23.676], [4.215, 9.149, 25.443], [8.099, 9.15, 23.962], [9.405, 3.938, 21.374], [5.608, 2.264, 21.416], [6.983, 7.401, 23.675], [1.407, 9.148, 25.493], [1.958, 5.88, 19.837], [9.464, 9.152, 25.438], [4.213, 5.654, 25.448], [7.474, 7.814, 15.797], [7.722, 5.287, 14.981], [7.249, 9.56, 17.842], [1.941, 2.91, 15.482], [4.612, 9.967, 14.015], [0.993, 9.525, 17.847], [5.759, 6.327, 15.196], [1.822, 2.188, 12.736], [0.577, 3.903, 17.09], [3.411, 7.365, 19.763], [6.752, 9.438, 9.976], [8.686, 8.838, 10.637], [8.499, 3.194, 14.887], [9.968, 0.678, 17.773], [3.114, 5.687, 21.84], [1.11, 4.194, 13.471], [3.317, 0.563, 19.698], [5.058, 3.492, 13.232], [6.29, 10.194, 12.517], [9.632, 7.252, 21.22], [6.08, 10.146, 15.676], [1.714, 5.587, 17.946], [4.161, 1.747, 14.271], [4.976, 0.21, 17.657], [7.208, 5.618, 19.083], [0.446, 0.004, 13.961], [10.362, 4.89, 15.21], [2.308, 8.612, 16.229], [3.887, 2.076, 16.957], [2.878, 0.124, 15.575], [8.261, 2.12, 21.797]]}, "structure_after_r2SCAN": {"cell_angstrom": [10.5, 10.5, 31.0], "elements": "O O Si O O O O Si Si O O Si O O O Si O O Si Si Si O O Si O O O Si O O Si Si O O O O O Si Si O O O Si Si O O Si O O Si O O O O O O O O O Si O Si Si O O O O Si Si O O Si Hf O O O Hf Hf O O O Hf O Hf O Hf Hf O O Hf Hf O O O O Hf O O O O Hf Hf O Hf Hf O O O O O O O O O Hf Hf Hf Hf O O O O O Hf O O Hf O O O O Hf O O O Hf Hf O O O Hf O O O O O O Dy O Dy O Dy O Dy O Dy Dy O Dy O Dy O Dy O O O Dy Dy O O Dy O O O", "tags": "100010111010110001101101111100110011101101010001000101011110010100001000112212121111212222222122211212122112112211121222122111111112122211221221111111111111111111111111111111", "positions_angstrom": [[10.724, 0.998, 11.102], [0.514, 7.755, 8.298], [7.578, 5.099, 6.337], [5.448, 2.96, 7.691], [10.821, 2.338, 13.365], [6.96, 9.418, 6.12], [10.162, 4.588, 12.247], [1.109, 1.329, 12.412], [3.467, 2.07, 15.206], [1.35, 4.02, 5.752], [9.903, 2.886, 16.064], [0.034, 3.964, 6.737], [8.047, 1.29, 10.911], [9.377, 9.191, 12.854], [3.249, 5.728, 5.983], [6.077, 6.374, 8.59], [7.47, 6.648, 5.763], [9.727, 5.888, 9.908], [9.498, 1.612, 10.275], [3.808, 7.034, 6.747], [6.876, 1.292, 11.998], [5.923, 5.905, 12.679], [5.039, 7.69, 5.918], [7.939, 9.724, 15.573], [0.323, 7.442, 11.76], [4.497, 8.313, 14.52], [4.107, 3.486, 10.25], [7.047, 6.083, 11.549], [6.71, 7.757, 8.024], [0.316, 5.029, 7.928], [3.832, 1.796, 10.737], [3.375, 9.395, 10.128], [4.504, 6.445, 8.121], [2.979, 3.756, 7.824], [5.417, 1.91, 11.478], [3.579, 0.177, 11.186], [9.639, 3.205, 10.055], [4.164, 3.02, 8.648], [9.39, 4.604, 10.853], [0.53, 8.322, 14.819], [4.05, 3.232, 5.5], [1.822, 6.179, 9.936], [5.555, 2.891, 6.084], [9.374, 8.14, 11.599], [9.461, 0.794, 8.931], [3.743, 1.508, 9.056], [9.966, 0.881, 7.401], [4.807, 8.864, 9.783], [0.534, 10.145, 7.089], [2.902, 4.169, 6.232], [2.411, 9.718, 8.828], [7.773, 4.646, 11.256], [6.595, 4.036, 5.572], [2.504, 6.059, 12.487], [0.008, 2.388, 7.124], [8.141, 7.143, 12.068], [9.443, 10.398, 15.103], [2.634, 8.387, 11.171], [6.327, 6.509, 10.164], [0.559, 6.25, 8.939], [9.084, 4.483, 6.171], [10.436, 9.583, 13.98], [1.488, 8.949, 7.742], [7.302, 2.377, 13.154], [8.576, 0.774, 6.591], [6.12, 1.372, 5.909], [6.996, 5.216, 7.872], [7.029, 0.372, 6.846], [1.857, 6.997, 11.378], [2.605, 8.134, 6.856], [6.599, 0.377, 8.47], [6.583, 7.89, 6.399], [9.565, 6.685, 15.145], [1.437, 2.705, 17.917], [7.542, 6.122, 24.751], [2.623, 0.874, 22.945], [5.305, 4.458, 20.581], [3.734, 9.621, 23.227], [9.25, 6.009, 21.118], [10.4, 4.372, 22.746], [6.382, 5.983, 16.94], [5.579, 4.075, 16.943], [9.688, 6.073, 16.95], [2.734, 2.482, 19.418], [5.1, 2.624, 24.715], [2.992, 9.63, 18.9], [1.148, 0.87, 24.332], [5.153, 0.874, 22.751], [10.349, 2.623, 24.706], [3.737, 2.623, 23.236], [8.984, 6.121, 23.223], [10.347, 6.126, 24.702], [7.544, 9.617, 24.751], [3.99, 2.597, 21.118], [2.291, 2.622, 24.759], [6.399, 0.868, 24.336], [5.151, 4.371, 22.752], [6.468, 6.214, 20.428], [1.754, 0.569, 19.833], [7.87, 4.369, 22.944], [5.345, 7.811, 20.692], [6.397, 7.869, 24.329], [4.226, 9.507, 17.292], [6.398, 4.37, 24.337], [8.986, 2.621, 23.228], [1.056, 5.576, 19.662], [6.486, 4.271, 18.893], [2.62, 4.372, 22.945], [9.435, 1.034, 18.904], [9.48, 9.782, 20.931], [10.398, 7.87, 22.74], [7.87, 0.87, 22.941], [5.381, 4.541, 14.998], [4.047, 9.682, 21.036], [7.736, 2.68, 19.12], [1.145, 4.371, 24.334], [8.17, 9.8, 19.255], [3.734, 6.123, 23.229], [2.29, 6.124, 24.753], [10.402, 0.875, 22.744], [8.813, 7.971, 19.024], [5.148, 7.869, 22.745], [7.543, 2.618, 24.755], [5.379, 0.852, 20.652], [1.876, 8.069, 19.596], [1.208, 2.859, 20.726], [10.558, 1.096, 20.673], [6.969, 2.657, 17.103], [9.181, 4.137, 18.913], [3.864, 4.314, 18.983], [6.747, 0.846, 19.051], [1.145, 7.871, 24.326], [6.616, 9.41, 20.521], [2.617, 7.872, 22.934], [5.1, 9.619, 24.701], [8.984, 9.62, 23.221], [10.288, 4.36, 20.593], [6.472, 2.667, 20.756], [7.868, 7.871, 22.934], [2.292, 9.618, 24.751], [2.85, 6.327, 19.02], [10.349, 9.622, 24.696], [5.099, 6.124, 24.706], [7.978, 8.136, 15.229], [8.139, 5.496, 14.504], [7.883, 9.962, 17.188], [2.32, 3.208, 15.128], [4.742, 10.214, 13.548], [1.6, 9.865, 17.409], [6.133, 6.682, 14.819], [2.474, 2.187, 11.896], [0.835, 4.495, 16.742], [4.309, 7.763, 19.037], [6.86, 9.429, 9.906], [8.907, 8.833, 10.288], [9.079, 3.5, 14.174], [10.699, 1.114, 17.009], [3.934, 6.077, 21.084], [1.652, 4.24, 13.185], [4.162, 1.028, 19.018], [5.543, 3.732, 12.974], [6.513, 10.235, 12.194], [10.464, 7.702, 20.461], [6.568, 10.438, 15.076], [2.447, 6.308, 17.109], [4.469, 2.09, 13.922], [5.654, 0.624, 17.055], [7.95, 6.017, 18.471], [1.178, -0.06, 13.329], [10.879, 5.192, 14.699], [2.756, 8.685, 15.862], [4.329, 2.408, 16.586], [3.177, 0.442, 15.204], [9.129, 2.584, 21.055]]}, "notes_on_the_results": {"known_limit": "Where our DFT code holds a lanthanide's 4f shell in the core, it uses pslibrary's PAW files with an added f projector. That projector was set by agreement with VASP, so a repeat in VASP isn't wholly independent. "}, "run_times": ["melt and quench of 2 cells with the learned potential PET-MAD, 64 runs (174 atoms): 2,479 to 5,408 s each on 4 vCPUs (AMD EPYC, Intel Xeon).", "r²SCAN relaxation in our DFT code, 127 runs (174 atoms): 151 to 1,354 s each on 16 vCPUs (AMD EPYC, Intel Xeon).", "HSE06 single point in our DFT code, 4 runs (174 atoms): 646 to 1,273 s each on 16 vCPUs (AMD EPYC, Intel Xeon)."]}